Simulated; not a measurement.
{"formula": "Ca3Co2Cu2P4", "space_group": "P-3m1", "property": "band gap", "method": {"name": "HSE06, without phonons or spin–orbit coupling", "program": "dft", "known_error": "In our tests HSE06 closed several narrow gaps, of up to 0.3 eV, and an optical one of 0.75 eV. A zero can also be false where the real crystal has a lower symmetry."}, "notes": ["The run keeps the crystal's symmetry, so it could miss a gap that needs orbitals or charges to order.", "The remaining notes are on the crystal's structure and ground state.", "r²SCAN puts the magnetic metals Cr, Fe and Co too low in energy beside many of their compounds, so one that has been made can seem unstable, most of all where that element is among its competing phases.", "r²SCAN can give a metal moments that are too large, or that the real one lacks, and can choose the wrong order."], "caution": "Some of these results are doubtful; see the notes after them.", "structure": {"cell": {"a": 3.876, "c": 14.634}, "sites": [["Ca", "1a", 0, 0, 0], ["Ca", "2c", 0, 0, 0.2815], ["Co", "2d", "1/3", "2/3", 0.4436], ["Cu", "2d", "1/3", "2/3", 0.8586], ["P", "2d", "1/3", "2/3", 0.1384], ["P", "2d", "1/3", "2/3", 0.5915]], "relaxed_in": "r²SCAN", "starting_structure": "a calculated one from the Open Quantum Materials Database"}, "values": {"band_gap_eV": 0.0}, "ground_state": {"method": "r²SCAN", "program": "dft", "energy_above_hull_meV_per_atom": 78, "band_gap_eV": 0.0, "magnetic_order": "antiferromagnetic"}, "notes_on_the_results": {"notes": ["The moments change markedly in HSE06: one on Co is 1.83 μB, against 0.98 μB in r²SCAN.", "The remaining notes are on the crystal's structure and ground state.", "In its magnetic order, a distortion strains the crystal by up to 0.2% and shifts atoms by up to 0.04 Å, which is averaged out in the structure that is given."]}, "run_times": {"this_property": ["HSE06 single point with band energies (22 atoms, 49 k-points, bands at 11 k-points, spin-polarised): 2.3 min on 32 vCPUs (AMD EPYC).", "HSE06 single point (22 atoms, 49 k-points, spin-polarised): 2.2 min on 16 vCPUs (AMD EPYC).", "Together these used 1.8 vCPU-hours."]}}